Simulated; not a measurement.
{"formula": "Y6Rh2AsTe3", "space_group": "C2/m", "property": "Bader charges", "method": {"name": "r²SCAN+rVV10, with Bader's analysis of the density", "program": "our DFT code", "known_error": "In our tests on over 100 crystals, our DFT code's and VASP's mean charges of an element differed by 0.01 e in the median, and by about 0.3 e at most, in perchlorates, where our DFT code's match a calculation with all the electrons."}, "notes": ["A Bader charge is not an oxidation state: in a salt it's usually smaller, and in an alloy it also counts how the atoms share the space.", "Our own script averages the atoms' charges, and gives any maximum of the density on a bond between two like atoms of a non-metal or metalloid to those atoms.", "Electrons between the atoms, as in an electride, count as an atom's unless the density has a maximum there.", "The values leave out spin–orbit coupling."], "structure": {"cell": {"a": 7.178, "b": 12.449, "c": 7.513, "beta": 108.86}, "sites": [["Y", "4i", 0.2716, 0, 0.7894], ["Y", "8j", 0.2406, 0.1713, 0.212], ["Rh", "4g", 0, 0.3329, 0], ["As", "2a", 0, 0, 0], ["Te", "2d", 0, 0.5, 0.5], ["Te", "4h", 0, 0.1635, 0.5]], "relaxed_in": "r²SCAN+rVV10", "starting_structure": "a calculated one from the Alexandria database"}, "values": {"mean_charges_e": {"Y": 1.72, "Rh": -2.14, "As": -1.89, "Te": -1.38}, "mean_basin_volumes_Å3": {"Y": 16.2, "Rh": 33.5, "As": 33.4, "Te": 40.0}}, "ground_state": {"method": "r²SCAN+rVV10", "program": "our DFT code", "energy_above_hull_meV_per_atom": 89, "magnetic_order": "none"}, "run_times": {"this_property": ["Our DFT code, r²SCAN+rVV10 single point with Bader charges (12 atoms, 288 k-points): 42 s on 16 vCPUs (Intel Xeon)."]}}